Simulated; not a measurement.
{"formula": "CdSe", "space_group": "P6_3mc", "property": "the optical frequencies, with the atoms that move in each", "method": {"name": "lattice dynamics at Γ, starting from the crystal as relaxed in vdW-DF3-opt2", "program": "VASP 6.6.1", "run_in": "vdW-DF3-opt2", "as_run": ["VASP calculated the vibrations at Γ from displacements in vdW-DF3-opt2, for the relaxed crystal."], "in_general": "The harmonic frequencies at the zone centre of the primitive cell are calculated in the ground state's own method and magnetic order, for a metal or an insulator. They leave out the longitudinal shift, anharmonicity and the rest of the zone, so they can't show that a crystal is stable. Against 15 or more crystals' measurements, r²SCAN's and HSE06's highest frequency was typically 2 or 3% off, more if soft. Our DFT code gives the force constants, or VASP the forces on displaced atoms, from which our own scripts take them. The scripts impose the crystal's symmetry and the acoustic sum rule, and find the modes."}, "notes": ["VASP calculated the vibrations at Γ from displacements in vdW-DF3-opt2, for the relaxed crystal."], "structure": {"cell": {"a": 4.334, "c": 7.088}, "sites": [["Cd", "2b", "1/3", "2/3", 0], ["Se", "2b", "1/3", "2/3", 0.3751]], "relaxed_in": "vdW-DF3-opt2", "starting_structure": "a measured one from the Crystallography Open Database"}, "values": {"lowest_optical_vibration_at_Γ_in_cm⁻¹": 30, "highest_vibration_at_Γ_without_the_longitudinal_shift_in_cm⁻¹": 181}, "notes_on_the_results": {"notes": ["Optical vibrations at Γ in cm⁻¹, each with the element that has the largest share of its kinetic energy: 30 (×2, 65% Cd), 119 (85% Cd), 162 (59% Se), 165 (×2, 59% Se), 168 (×2, 65% Se), 181 (85% Se). In a polar crystal these are the transverse frequencies.", "Each element's frequency in cm⁻¹, if one of its atoms moved in every primitive cell, all in step, with the other atoms held, as a root mean square over sites and directions: Cd 109 and Se 138. The root mean square of all the frequencies at Γ, with the three acoustic ones as zero, is 125 cm⁻¹."]}, "run_times": {"this_calculation": ["VASP, vdW-DF3-opt2 forces in one displaced cell for Γ phonons, 8 runs (4 atoms): from 66 s (486 k-points) to 3.3 min (1,764 k-points) on 16 vCPUs, summing to 18 min."]}}